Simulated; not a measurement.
{"series": "CHCHCHCHCHC* → CHCHCCHCHC* + H*, on the clean faces of conductors", "what_changes": "the face", "about": "These values are gathered from the members' own records, and the series may have further members that aren't given here. A pair of members is compared in the methods that have both. The methods disagree on it if two put it in opposite orders, each by more than any stated margin, and it's otherwise too close to tell if one is within that margin. Signs are counted likewise. A percentage is null where the mean size is within the margin. Agreement between methods doesn't show that they're right.", "quantities": [{"quantity": "the reaction's energy, in eV", "methods_and_checks": ["Plane-wave PAW DFT. rev-vdW-DF2 made the structures and vibrations, from starts that learned potentials proposed, and r²SCAN+rVV10, optB88-vdW and RPBE are single points on those structures. optB88-vdW is close kin to rev-vdW-DF2, so their agreement shows little, and RPBE has no dispersion, so it binds large fragments too weakly. A star marks what is adsorbed. Each fragment is alone in its cell on a clean face, where a film that grows is crowded and rough. Energies are electronic, with no zero-point energy unless they say so. Against 9 binding energies of H, O and small molecules on Ru, Rh and Ir, derived from measurements, the mean absolute error was 0.33 eV (29% of the mean size) in rev-vdW-DF2, 0.49 (43%) in r²SCAN+rVV10, 0.33 (29%) in optB88-vdW and 0.29 (25%) in RPBE. In rev-vdW-DF2, all of them were too strong. RPBE's error is mostly that of NH₃ and two alkanes, which it binds too weakly or not at all. In rev-vdW-DF2, 7 differences between them of over 0.2 eV (0.61 on average) were 25% off, and 100% had the right sign. So rev-vdW-DF2 missed our pass mark (0.2 eV and 25%, with differences under 50% off and 85% right in sign). Trends between faces are barely tested. No measured case had a halogen, a precursor or a large ligand, or was on Mo or a compound."], "members": [{"member": "C49-TiSi₂(021)", "note": "CHCHCCHCHC* moves an atom of the slab by 1.24 Å, so it doesn't simply lie on the face as that was cut.", "rev-vdW-DF2": -0.63, "r²SCAN+rVV10": -0.63, "optB88-vdW": -0.6, "RPBE": -0.31}, {"member": "Co(0001)", "note": "CHCHCHCHCHC* changes the cell's moment by -4.0 μB in rev-vdW-DF2, but by -2.0 in r²SCAN+rVV10, so their magnetic states may differ. CHCHCCHCHC* changes the cell's moment by -4.6 μB in rev-vdW-DF2, but by -1.8 in r²SCAN+rVV10, so their magnetic states may differ.", "rev-vdW-DF2": 0.05, "r²SCAN+rVV10": 0.03, "optB88-vdW": 0.13, "RPBE": 0.15}, {"member": "Ni(111)", "rev-vdW-DF2": 0.07, "r²SCAN+rVV10": 0.1, "optB88-vdW": 0.1, "RPBE": 0.13}], "agreement": {"margin": 0.05, "all methods but RPBE": {"on_each_member's_sign": {"agree": 2, "disagree": 0, "too_close_to_tell": 1}, "on_each_pair's_order": {"agree": 2, "disagree": 0, "too_close_to_tell": 1}}, "all methods": {"on_each_member's_sign": {"agree": 2, "disagree": 0, "too_close_to_tell": 1}, "on_each_pair's_order": {"agree": 2, "disagree": 0, "too_close_to_tell": 1}}, "r²SCAN+rVV10 against rev-vdW-DF2": {"on_each_member's_sign": {"agree": 2, "disagree": 0, "too_close_to_tell": 1}, "on_each_pair's_order": {"agree": 2, "disagree": 0, "too_close_to_tell": 1}, "mean_difference": 0.00333, "mean_absolute_difference_as_percent_of_the_mean_size": 6.7, "mean_absolute_difference_in_changes_between_members_as_percent_of_their_mean_size": 7.1}, "optB88-vdW against rev-vdW-DF2": {"on_each_member's_sign": {"agree": 2, "disagree": 0, "too_close_to_tell": 1}, "on_each_pair's_order": {"agree": 2, "disagree": 0, "too_close_to_tell": 1}, "mean_difference": 0.0467, "mean_absolute_difference_as_percent_of_the_mean_size": 18.7, "mean_absolute_difference_in_changes_between_members_as_percent_of_their_mean_size": 7.1}, "RPBE against rev-vdW-DF2": {"on_each_member's_sign": {"agree": 2, "disagree": 0, "too_close_to_tell": 1}, "on_each_pair's_order": {"agree": 2, "disagree": 0, "too_close_to_tell": 1}, "mean_difference": 0.16, "mean_absolute_difference_as_percent_of_the_mean_size": 64.0, "mean_absolute_difference_in_changes_between_members_as_percent_of_their_mean_size": 37.1}}}, {"quantity": "the barrier, as the rise from the reactants to the highest of them, the top and the products, in eV", "methods_and_checks": ["Plane-wave PAW DFT. rev-vdW-DF2 made the structures and vibrations, from starts that learned potentials proposed, and r²SCAN+rVV10, optB88-vdW and RPBE are single points on those structures. optB88-vdW is close kin to rev-vdW-DF2, so their agreement shows little, and RPBE has no dispersion, so it binds large fragments too weakly. A star marks what is adsorbed. Each fragment is alone in its cell on a clean face, where a film that grows is crowded and rough. Energies are electronic, with no zero-point energy unless they say so. Against 15 barriers of small molecules on Ru, Rh, Ir and NiAl, derived from measurements (three are those of functionals that match molecular beams, one of them RPBE), the mean absolute error was 0.41 eV (46% of the mean size) in rev-vdW-DF2, 0.50 (55%) in r²SCAN+rVV10, 0.35 (39%) in optB88-vdW and 0.16 (18%) in RPBE. On average rev-vdW-DF2 put the 7 from the gas 0.56 eV (77%) too low, the 5 splittings on the surface 0.29 eV (31%) too low and the 3 recombinations 0.28 eV (22%) too high. In rev-vdW-DF2, 29 differences between them of over 0.2 eV (0.87 on average) were 58% off, and 86% had the right sign. So rev-vdW-DF2 missed our pass mark (0.2 eV and 25%, with differences under 50% off and 85% right in sign). RPBE met it. Trends between faces are barely tested. No measured case had a halogen, a precursor or a large ligand, or was on Mo or a silicide."], "members": [{"member": "C49-TiSi₂(021)", "note": "CHCHCCHCHC* moves an atom of the slab by 1.24 Å, so it doesn't simply lie on the face as that was cut. ", "rev-vdW-DF2": 0.7, "r²SCAN+rVV10": 0.85, "optB88-vdW": 0.71, "RPBE": 0.79}, {"member": "Co(0001)", "note": "CHCHCHCHCHC* changes the cell's moment by -4.0 μB in rev-vdW-DF2, but by -2.0 in r²SCAN+rVV10, so their magnetic states may differ. CHCHCCHCHC* changes the cell's moment by -4.6 μB in rev-vdW-DF2, but by -1.8 in r²SCAN+rVV10, so their magnetic states may differ. The top changes the cell's moment by -4.2 μB in rev-vdW-DF2, but by -1.5 in r²SCAN+rVV10, so their magnetic states may differ.", "rev-vdW-DF2": 0.72, "r²SCAN+rVV10": 0.75, "optB88-vdW": 0.76, "RPBE": 0.78}, {"member": "Ni(111)", "rev-vdW-DF2": 0.64, "r²SCAN+rVV10": 0.71, "optB88-vdW": 0.7, "RPBE": 0.7}], "agreement": {"margin": 0.05, "all methods but RPBE": {"on_each_member's_sign": {"agree": 3, "disagree": 0}, "on_each_pair's_order": {"agree": 0, "disagree": 0, "too_close_to_tell": 3}}, "all methods": {"on_each_member's_sign": {"agree": 3, "disagree": 0}, "on_each_pair's_order": {"agree": 0, "disagree": 0, "too_close_to_tell": 3}}, "r²SCAN+rVV10 against rev-vdW-DF2": {"on_each_member's_sign": {"agree": 3, "disagree": 0}, "on_each_pair's_order": {"agree": 1, "disagree": 0, "too_close_to_tell": 2}, "mean_difference": 0.0833, "mean_absolute_difference_as_percent_of_the_mean_size": 12.1, "mean_absolute_difference_in_changes_between_members_as_percent_of_their_mean_size": 150.0}, "optB88-vdW against rev-vdW-DF2": {"on_each_member's_sign": {"agree": 3, "disagree": 0}, "on_each_pair's_order": {"agree": 1, "disagree": 0, "too_close_to_tell": 2}, "mean_difference": 0.0367, "mean_absolute_difference_as_percent_of_the_mean_size": 5.3, "mean_absolute_difference_in_changes_between_members_as_percent_of_their_mean_size": 62.5}, "RPBE against rev-vdW-DF2": {"on_each_member's_sign": {"agree": 3, "disagree": 0}, "on_each_pair's_order": {"agree": 2, "disagree": 0, "too_close_to_tell": 1}, "mean_difference": 0.07, "mean_absolute_difference_as_percent_of_the_mean_size": 10.2, "mean_absolute_difference_in_changes_between_members_as_percent_of_their_mean_size": 37.5}}}]}